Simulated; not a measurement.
{"formula": "Ba4IrAu", "space_group": "C2/c", "property": "Bader charges", "method": {"name": "r²SCAN+rVV10, with Bader's analysis of the density", "program": "our DFT code", "known_error": "In our tests on over 100 crystals, our DFT code's and VASP's mean charges of an element differed by 0.01 e in the median, and by about 0.3 e at most, in perchlorates, where our DFT code's match a calculation with all the electrons."}, "notes": ["Sites are numbered by element in the order of the structure's list, and are given only where an element's atoms differ by 0.05 e or more.", "A Bader charge is not an oxidation state: in a salt it's usually smaller, and in an alloy it also counts how the atoms share the space.", "Our own script averages the atoms' charges, and gives any maximum of the density on a bond between two like atoms of a non-metal or metalloid to those atoms.", "Electrons between the atoms, as in an electride, count as an atom's unless the density has a maximum there.", "The values leave out spin–orbit coupling.", "The remaining notes are on the crystal's structure and ground state.", "r²SCAN+rVV10 can give a metal moments that are too large, or that the real one lacks, and can choose the wrong order."], "values": {"mean_charges_e": {"Ba": 0.84, "Ir": -1.97, "Au": -1.38}, "charges_of_unlike_sites_e": {"Ba1": 0.67, "Ba2": 1.01}, "mean_basin_volumes_Å3": {"Ba": 43.4, "Ir": 43.5, "Au": 46.0}}, "structure": {"cell": {"a": 9.314, "b": 17.881, "c": 7.809, "beta": 125.83}, "sites": [["Ba", "8f", 0.2308, 0.184, 0.2483], ["Ba", "8f", 0.2302, 0.0521, 0.7295], ["Ir", "4e", 0, 0.0767, 0.25], ["Au", "4e", 0, 0.5714, 0.25]], "relaxed_in": "r²SCAN+rVV10", "starting_structure": "a calculated one from the Alexandria database"}, "ground_state": {"method": "r²SCAN+rVV10", "program": "our DFT code", "energy_above_hull_meV_per_atom": 43, "magnetic_order": "ferromagnetic", "kind_of_order_is_decided_in_this_method": false}, "run_times": {"this_property": ["Our DFT code, r²SCAN+rVV10 single point with Bader charges, 2 runs (12 atoms, 189 k-points, spin-polarised): 2.5 to 2.9 min each on 16 vCPUs (AMD EPYC)."]}}